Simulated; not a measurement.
{"formula": "CaNi3(P2O7)2", "space_group": "P2_1/c", "property": "electronic permittivity and Born charges", "method": {"name": "HSE06 perturbation theory, with the ions held, on the structure from r²SCAN+U (U = 2.4 eV on Ni), in its magnetic order", "program": "dft", "known_error": "In our tests of HSE06 on 15 magnetic insulators, beside four in which it gave no value or didn't finish, the electronic permittivity was typically 6% from the measured one, and no crystal's mean error was much over 10%, except in two compounds of Eu, whose values were 20 and 51% too high."}, "notes": ["The indices and the reflectance, at normal incidence, hold well below the gap and above the vibrations, and the polarisability is by Clausius and Mossotti's relation. A single permittivity is a mean over directions, and the single index and the reflectance follow from the mean electronic permittivity. The principal indices are listed lowest first, and the birefringence is their spread.", "Tensors have x along a and y in the plane of a and b, and a Born tensor is that of the atom at its site's listed position, with a row for each direction of the field. An element's sites are numbered in the structure's order.", "The structure's stability wasn't tested in HSE06.", "The remaining notes are on the crystal's structure and ground state.", "In our tests on oxides of divalent Mn or Ni, the gap in r²SCAN with a U was mostly too narrow, by up to 1.8 eV.", "r²SCAN+U can choose the wrong magnetic order, or give one to a crystal that really has none."], "values": {"electronic_permittivity": 2.95, "refractive_index": 1.72, "principal_refractive_indices": [1.706, 1.715, 1.73], "birefringence": 0.024, "reflectance_below_the_gap": 0.07, "electronic_polarisability_Å3_per_formula_unit": 22.7, "electronic_permittivity_tensor": [[2.94, 0, -0.01], [0, 2.91, 0], [-0.01, 0, 2.99]], "born_charges_e": [{"site": "Ca", "mean": 2.58, "tensor": [[2.62, 0.04, -0.12], [-0.13, 2.6, -0.1], [0.06, -0.04, 2.53]]}, {"site": "Ni1", "mean": 2.18, "tensor": [[2.12, -0.06, -0.11], [0.21, 2.17, -0.11], [-0.11, 0.1, 2.25]]}, {"site": "Ni2", "mean": 2.27, "tensor": [[2.33, 0.1, 0.12], [0.05, 2.23, 0], [0.02, 0.06, 2.23]]}, {"site": "P1", "mean": 3.56, "tensor": [[3.65, -0.22, -0.08], [0.27, 3.29, 0.14], [0.18, 0.02, 3.75]]}, {"site": "P2", "mean": 3.72, "tensor": [[3.41, -0.05, -0.13], [0.23, 3.74, -0.03], [-0.28, 0, 4.01]]}, {"site": "O1", "mean": -1.62, "tensor": [[-2.17, 0.42, -0.18], [0.34, -1.18, 0.2], [-0.32, 0.24, -1.52]]}, {"site": "O2", "mean": -1.63, "tensor": [[-1.54, -0.04, 0.36], [-0.25, -1.62, 0.45], [0.44, 0.44, -1.73]]}, {"site": "O3", "mean": -1.82, "tensor": [[-2.24, -1.03, 0.04], [-0.99, -2.11, 0.09], [0.02, 0.11, -1.11]]}, {"site": "O4", "mean": -1.79, "tensor": [[-1.48, 0.03, -0.31], [-0.15, -1.49, -0.42], [-0.48, -0.33, -2.38]]}, {"site": "O5", "mean": -1.69, "tensor": [[-1.48, 0.09, 0.1], [0.05, -2.07, -0.71], [0.07, -0.6, -1.52]]}, {"site": "O6", "mean": -1.67, "tensor": [[-1.8, 0.26, 0.45], [0.13, -1.71, -0.44], [0.49, -0.51, -1.5]]}, {"site": "O7", "mean": -1.71, "tensor": [[-1.05, -0.18, -0.26], [-0.24, -1.45, -0.12], [-0.12, 0.08, -2.63]]}]}, "structure": {"cell": {"a": 7.323, "b": 7.58, "c": 9.396, "beta": 111.93}, "sites": [["Ca", "2a", 0, 0, 0], ["Ni", "2b", 0.5, 0, 0], ["Ni", "4e", 0.3154, 0.1272, 0.4751], ["P", "4e", 0.0968, 0.0663, 0.7029], ["P", "4e", 0.3802, 0.7049, 0.1915], ["O", "4e", 0.1093, 0.5262, 0.8054], ["O", "4e", 0.1212, 0.1934, 0.5873], ["O", "4e", 0.173, 0.623, 0.1749], ["O", "4e", 0.2269, 0.1196, 0.8693], ["O", "4e", 0.3307, 0.6212, 0.6065], ["O", "4e", 0.4713, 0.5765, 0.1125], ["O", "4e", 0.4903, 0.7133, 0.3643]], "relaxed_in": "r²SCAN+U (U = 2.4 eV on Ni)", "starting_structure": "a calculated one from the Materials Project"}, "ground_state": {"method": "r²SCAN+U", "program": "dft", "energy_above_hull_meV_per_atom": 0, "magnetic_order": "antiferromagnetic"}, "run_times": {"this_property": ["HSE06 single point (44 atoms, 6 k-points, spin-polarised): 41 s on 16 vCPUs (AMD EPYC).", "HSE06 DFPT permittivity and Born charges with their ground state (44 atoms, 6 k-points, further k-points of its own for the field's response, spin-polarised): 9.2 min on 32 vCPUs (AMD EPYC).", "Together these used 5.1 vCPU-hours."]}}